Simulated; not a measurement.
{"material": "amorphous Dy₀.₇Hf₀.₃O₁.₆₅ on 4H-SiC", "family": "amorphous insulators on GaN and silicon carbide", "design": {"channel": "4H-SiC", "host": "Dy", "guest": "Hf", "share": 0.3, "nitrogen": 0}, "what": "one periodic stack of amorphous Dy₀.₇Hf₀.₃O₁.₆₅ and 4H-SiC(0001), with two interfaces", "formula": "Dy24Hf10C120H24O68Si120", "method": "Quenched from the melt with the learned potential PET-MAD, and partly relaxed in r²SCAN (our DFT code) with the channel's inner planes held. The barriers use this stack's line-up, HSE06 edges for the channel, and dielectric-dependent PBE0 edges for the vibrating glass. The channel is two mirrored halves, whose backs are capped with hydrogen and face each other across a gap.", "check_against_measurements": {"summary": "Barriers for holes were compared with 18 photoemission values from three groups, mostly of simple oxides on GaN. A change of insulator within one group's values was 0.63 eV off, against 1.03 eV for predicting no change, but among the metal oxides alone it was hardly better than predicting no change. Barriers for electrons failed the same check (1.6 eV off, no better than no change), and oxynitrides, the interface's own dipole and the other properties are unchecked.", "properties": {"barrier for holes": {"bar": "missed, with an error in a change of 0.63 eV, where 0.5 was allowed and predicting no change gives 1.03", "least_change_taken_as_resolved": "0.65 eV"}}, "failed": {"barrier for electrons": "an error in a change of 1.63 eV, against a bar of 0.50 and 1.60 for predicting no change"}}, "known_limit": "Against 12 measured cases on GaN and SiC, ten of this method's conduction edges were within about 0.8 eV, as often high as low. MgO's was about 3 eV too low, and that of an oxide of Al and Ti 1.5 eV too high. So a change in the barrier for electrons between insulators was no better than predicting none. Where our DFT code holds a lanthanide's 4f shell in the core, it uses pslibrary's PAW files with an added f projector. That projector was set by agreement with VASP, so a repeat in VASP isn't wholly independent.", "caveats": ["The learned potential treated Dy as Y. DFT has Dy with its 4f shell in the core, so the edges leave out any 4f levels.", "By our own rule, a cell is partly crystallised if its cations' strongest Bragg peak is over half a perfect crystal's. Glassy ones have 0.15 to 0.4 of it, and some lie between.", "The hybrid's gaps of these glasses can miss those of real films by about 2 eV either way. Silica's is 9.9 eV against a measured 8.9 (Afanas'ev and Stesmans, 2000), and MgO's barriers on GaN are 2.3 eV for holes and 0.1 for electrons, against a measured 1.2 and 2.8 (Supardan and colleagues, 2019)."], "quench_ps": 13.8, "partly_crystallised": false, "strongest_bragg_peak_of_the_cations": 0.358, "barriers_ev": {"electrons": 0.213, "holes": 2.52}, "r2scan_gap_at_one_k_point_ev": 2.077, "largest_force_left_ev_angstrom": 0.1, "structure_from_learned_potential": {"lattice_angstrom": [[9.228, 5.328, 0.0], [-9.228, 5.328, 0.0], [0.0, 0.0, 45.027]], "sites_fractional": [["Si", 0.0023, 0.5061, 0.6081], ["Si", 0.164, 0.8354, 0.6063], ["Si", 0.0012, 0.0054, 0.6092], ["Si", 0.1686, 0.3384, 0.6097], ["Si", 0.3319, 0.6727, 0.608], ["Si", 0.3324, 0.1692, 0.6097], ["Si", 0.4985, 0.5061, 0.6107], ["Si", 0.668, 0.8408, 0.61], ["Si", 0.499, 0.0007, 0.6071], ["Si", 0.6674, 0.3384, 0.6094], ["Si", 0.8321, 0.669, 0.6079], ["Si", 0.8395, 0.1742, 0.6087], ["C", 0.1657, 0.6702, 0.5933], ["C", 0.3334, 0.0034, 0.5946], ["C", 0.1685, 0.1713, 0.5951], ["C", 0.3339, 0.5044, 0.5953], ["C", 0.5016, 0.8369, 0.5942], ["C", 0.5, 0.3381, 0.5964], ["C", 0.6655, 0.671, 0.5958], ["C", 0.8343, 0.0053, 0.5951], ["C", 0.6682, 0.1708, 0.5956], ["C", 0.8331, 0.5019, 0.5946], ["C", 0.9977, 0.8365, 0.5942], ["C", 0.0031, 0.3392, 0.5949], ["Si", 0.1663, 0.6668, 0.5521], ["Si", 0.3333, 0.0008, 0.5525], ["Si", 0.1671, 0.1676, 0.5531], ["Si", 0.3336, 0.5004, 0.5532], ["Si", 0.5006, 0.8338, 0.5526], ["Si", 0.4998, 0.3345, 0.5535], ["Si", 0.666, 0.6674, 0.5533], ["Si", 0.8333, 0.0008, 0.5531], ["Si", 0.6672, 0.1675, 0.553], ["Si", 0.8331, 0.5, 0.5527], ["Si", 0.9992, 0.8339, 0.5525], ["Si", 0.0008, 0.3341, 0.5528], ["C", 0.1667, 0.5, 0.5388], ["C", 0.3333, 0.8333, 0.5388], ["C", 0.1667, 1.0, 0.5388], ["C", 0.3333, 0.3333, 0.5388], ["C", 0.5, 0.6667, 0.5388], ["C", 0.5, 0.1667, 0.5388], ["C", 0.6667, 0.5, 0.5388], ["C", 0.8333, 0.8333, 0.5388], ["C", 0.6667, 1.0, 0.5388], ["C", 0.8333, 0.3333, 0.5388], ["C", 0.0, 0.6667, 0.5388], ["C", 0.0, 0.1667, 0.5388], ["Si", 0.1667, 0.5, 0.4968], ["Si", 0.3333, 0.8333, 0.4968], ["Si", 0.1667, 1.0, 0.4968], ["Si", 0.3333, 0.3333, 0.4968], ["Si", 0.5, 0.6667, 0.4968], ["Si", 0.5, 0.1667, 0.4968], ["Si", 0.6667, 0.5, 0.4968], ["Si", 0.8333, 0.8333, 0.4968], ["Si", 0.6667, 1.0, 0.4968], ["Si", 0.8333, 0.3333, 0.4968], ["Si", 0.0, 0.6667, 0.4968], ["Si", 0.0, 0.1667, 0.4968], ["C", 0.1667, 0.6667, 0.4828], ["C", 0.3333, 0.0, 0.4828], ["C", 0.1667, 0.1667, 0.4828], ["C", 0.3333, 0.5, 0.4828], ["C", 0.5, 0.8333, 0.4828], ["C", 0.5, 0.3333, 0.4828], ["C", 0.6667, 0.6667, 0.4828], ["C", 0.8333, 0.0, 0.4828], ["C", 0.6667, 0.1667, 0.4828], ["C", 0.8333, 0.5, 0.4828], ["C", 0.0, 0.8333, 0.4828], ["C", 0.0, 0.3333, 0.4828], ["Si", 0.1667, 0.6667, 0.4408], ["Si", 0.3333, 0.0, 0.4408], ["Si", 0.1667, 0.1667, 0.4408], ["Si", 0.3333, 0.5, 0.4408], ["Si", 0.5, 0.8333, 0.4408], ["Si", 0.5, 0.3333, 0.4408], ["Si", 0.6667, 0.6667, 0.4408], ["Si", 0.8333, 0.0, 0.4408], ["Si", 0.6667, 0.1667, 0.4408], ["Si", 0.8333, 0.5, 0.4408], ["Si", 0.0, 0.8333, 0.4408], ["Si", 0.0, 0.3333, 0.4408], ["C", 1.0, 0.5, 0.427], ["C", 0.1667, 0.8333, 0.427], ["C", 0.0, 0.0, 0.427], ["C", 0.1667, 0.3333, 0.427], ["C", 0.3333, 0.6667, 0.427], ["C", 0.3333, 0.1667, 0.427], ["C", 0.5, 0.5, 0.427], ["C", 0.6667, 0.8333, 0.427], ["C", 0.5, 1.0, 0.427], ["C", 0.6667, 0.3333, 0.427], ["C", 0.8333, 0.6667, 0.427], ["C", 0.8333, 0.1667, 0.427], ["Si", 1.0, 0.5, 0.3849], ["Si", 0.1667, 0.8333, 0.3849], ["Si", 0.0, 0.0, 0.3849], ["Si", 0.1667, 0.3333, 0.3849], ["Si", 0.3333, 0.6667, 0.3849], ["Si", 0.3333, 0.1667, 0.3849], ["Si", 0.5, 0.5, 0.3849], ["Si", 0.6667, 0.8333, 0.3849], ["Si", 0.5, 1.0, 0.3849], ["Si", 0.6667, 0.3333, 0.3849], ["Si", 0.8333, 0.6667, 0.3849], ["Si", 0.8333, 0.1667, 0.3849], ["C", 0.1667, 0.6667, 0.3709], ["C", 0.3333, 0.0, 0.3709], ["C", 0.1667, 0.1667, 0.3709], ["C", 0.3333, 0.5, 0.3709], ["C", 0.5, 0.8333, 0.3709], ["C", 0.5, 0.3333, 0.3709], ["C", 0.6667, 0.6667, 0.3709], ["C", 0.8333, 0.0, 0.3709], ["C", 0.6667, 0.1667, 0.3709], ["C", 0.8333, 0.5, 0.3709], ["C", 0.0, 0.8333, 0.3709], ["C", 0.0, 0.3333, 0.3709], ["H", 0.1667, 0.6667, 0.3472], ["H", 0.3333, 0.0, 0.3472], ["H", 0.1667, 0.1667, 0.3472], ["H", 0.3333, 0.5, 0.3472], ["H", 0.5, 0.8333, 0.3472], ["H", 0.5, 0.3333, 0.3472], ["H", 0.6667, 0.6667, 0.3472], ["H", 0.8333, 0.0, 0.3472], ["H", 0.6667, 0.1667, 0.3472], ["H", 0.8333, 0.5, 0.3472], ["H", 0.0, 0.8333, 0.3472], ["H", 0.0, 0.3333, 0.3472], ["Si", 0.9985, 0.4984, 0.9998], ["Si", 0.1687, 0.8365, 0.001], ["Si", 0.9997, 0.0036, 0.9992], ["Si", 0.1656, 0.3329, 0.9997], ["Si", 0.3303, 0.6672, 0.9992], ["Si", 0.3357, 0.1683, 0.998], ["Si", 0.4989, 0.5012, 0.9987], ["Si", 0.668, 0.8371, 0.9988], ["Si", 0.5034, 0.0017, 0.0006], ["Si", 0.6697, 0.3401, 0.9999], ["Si", 0.8404, 0.6691, 0.9993], ["Si", 0.8329, 0.1698, 0.0], ["C", 0.1658, 0.6675, 0.0138], ["C", 0.3357, 0.0027, 0.0136], ["C", 0.1685, 0.1669, 0.0131], ["C", 0.3333, 0.5024, 0.0132], ["C", 0.4997, 0.8322, 0.0133], ["C", 0.4991, 0.3353, 0.0131], ["C", 0.669, 0.6688, 0.0121], ["C", 0.833, 0.0015, 0.0136], ["C", 0.6674, 0.1704, 0.0142], ["C", 0.8362, 0.5028, 0.0144], ["C", 0.0026, 0.838, 0.0137], ["C", 0.0002, 0.3343, 0.014], ["Si", 0.1665, 0.6666, 0.0559], ["Si", 0.3338, 0.001, 0.0558], ["Si", 0.1672, 0.1666, 0.0554], ["Si", 0.3335, 0.5006, 0.0555], ["Si", 0.5, 0.8327, 0.0557], ["Si", 0.4993, 0.3335, 0.0554], ["Si", 0.667, 0.667, 0.0551], ["Si", 0.8332, 0.0, 0.0557], ["Si", 0.6669, 0.1675, 0.0559], ["Si", 0.8338, 0.5004, 0.056], ["Si", 0.0003, 0.8343, 0.0558], ["Si", 0.9998, 0.3335, 0.0558], ["C", 0.1667, 0.5, 0.0698], ["C", 0.3333, 0.8333, 0.0698], ["C", 0.1667, 1.0, 0.0698], ["C", 0.3333, 0.3333, 0.0698], ["C", 0.5, 0.6667, 0.0698], ["C", 0.5, 0.1667, 0.0698], ["C", 0.6667, 0.5, 0.0698], ["C", 0.8333, 0.8333, 0.0698], ["C", 0.6667, 1.0, 0.0698], ["C", 0.8333, 0.3333, 0.0698], ["C", 0.0, 0.6667, 0.0698], ["C", 0.0, 0.1667, 0.0698], ["Si", 0.1667, 0.5, 0.1118], ["Si", 0.3333, 0.8333, 0.1118], ["Si", 0.1667, 1.0, 0.1118], ["Si", 0.3333, 0.3333, 0.1118], ["Si", 0.5, 0.6667, 0.1118], ["Si", 0.5, 0.1667, 0.1118], ["Si", 0.6667, 0.5, 0.1118], ["Si", 0.8333, 0.8333, 0.1118], ["Si", 0.6667, 1.0, 0.1118], ["Si", 0.8333, 0.3333, 0.1118], ["Si", 0.0, 0.6667, 0.1118], ["Si", 0.0, 0.1667, 0.1118], ["C", 0.1667, 0.6667, 0.1258], ["C", 0.3333, 0.0, 0.1258], ["C", 0.1667, 0.1667, 0.1258], ["C", 0.3333, 0.5, 0.1258], ["C", 0.5, 0.8333, 0.1258], ["C", 0.5, 0.3333, 0.1258], ["C", 0.6667, 0.6667, 0.1258], ["C", 0.8333, 0.0, 0.1258], ["C", 0.6667, 0.1667, 0.1258], ["C", 0.8333, 0.5, 0.1258], ["C", 0.0, 0.8333, 0.1258], ["C", 0.0, 0.3333, 0.1258], ["Si", 0.1667, 0.6667, 0.1678], ["Si", 0.3333, 0.0, 0.1678], ["Si", 0.1667, 0.1667, 0.1678], ["Si", 0.3333, 0.5, 0.1678], ["Si", 0.5, 0.8333, 0.1678], ["Si", 0.5, 0.3333, 0.1678], ["Si", 0.6667, 0.6667, 0.1678], ["Si", 0.8333, 0.0, 0.1678], ["Si", 0.6667, 0.1667, 0.1678], ["Si", 0.8333, 0.5, 0.1678], ["Si", 0.0, 0.8333, 0.1678], ["Si", 0.0, 0.3333, 0.1678], ["C", 1.0, 0.5, 0.1816], ["C", 0.1667, 0.8333, 0.1816], ["C", 0.0, 0.0, 0.1816], ["C", 0.1667, 0.3333, 0.1816], ["C", 0.3333, 0.6667, 0.1816], ["C", 0.3333, 0.1667, 0.1816], ["C", 0.5, 0.5, 0.1816], ["C", 0.6667, 0.8333, 0.1816], ["C", 0.5, 1.0, 0.1816], ["C", 0.6667, 0.3333, 0.1816], ["C", 0.8333, 0.6667, 0.1816], ["C", 0.8333, 0.1667, 0.1816], ["Si", 1.0, 0.5, 0.2237], ["Si", 0.1667, 0.8333, 0.2237], ["Si", 0.0, 0.0, 0.2237], ["Si", 0.1667, 0.3333, 0.2237], ["Si", 0.3333, 0.6667, 0.2237], ["Si", 0.3333, 0.1667, 0.2237], ["Si", 0.5, 0.5, 0.2237], ["Si", 0.6667, 0.8333, 0.2237], ["Si", 0.5, 1.0, 0.2237], ["Si", 0.6667, 0.3333, 0.2237], ["Si", 0.8333, 0.6667, 0.2237], ["Si", 0.8333, 0.1667, 0.2237], ["C", 0.1667, 0.6667, 0.2377], ["C", 0.3333, 0.0, 0.2377], ["C", 0.1667, 0.1667, 0.2377], ["C", 0.3333, 0.5, 0.2377], ["C", 0.5, 0.8333, 0.2377], ["C", 0.5, 0.3333, 0.2377], ["C", 0.6667, 0.6667, 0.2377], ["C", 0.8333, 0.0, 0.2377], ["C", 0.6667, 0.1667, 0.2377], ["C", 0.8333, 0.5, 0.2377], ["C", 0.0, 0.8333, 0.2377], ["C", 0.0, 0.3333, 0.2377], ["H", 0.1667, 0.6667, 0.2614], ["H", 0.3333, 0.0, 0.2614], ["H", 0.1667, 0.1667, 0.2614], ["H", 0.3333, 0.5, 0.2614], ["H", 0.5, 0.8333, 0.2614], ["H", 0.5, 0.3333, 0.2614], ["H", 0.6667, 0.6667, 0.2614], ["H", 0.8333, 0.0, 0.2614], ["H", 0.6667, 0.1667, 0.2614], ["H", 0.8333, 0.5, 0.2614], ["H", 0.0, 0.8333, 0.2614], ["H", 0.0, 0.3333, 0.2614], ["O", 0.8357, 0.6623, 0.7469], ["O", 0.7122, 0.0886, 0.7729], ["O", 0.4981, 0.5126, 0.6479], ["Dy", 0.9336, 0.8356, 0.8704], ["Hf", 0.1197, 0.6637, 0.9371], ["O", 0.0975, 0.6945, 0.756], ["O", 0.669, 0.336, 0.6467], ["O", 0.33, 0.3845, 0.8856], ["O", 0.0017, 0.502, 0.9631], ["O", 0.4136, 0.116, 0.7691], ["O", 0.6816, 0.0466, 0.9094], ["O", 0.6722, 0.3509, 0.9643], ["O", 0.0589, 0.7599, 0.9054], ["Dy", 0.28, 0.4173, 0.7992], ["O", 0.7295, 0.0742, 0.7001], ["O", 0.1665, 0.3304, 0.9642], ["O", 0.4759, 0.3801, 0.7074], ["O", 0.7212, 0.7891, 0.7957], ["Dy", 0.8355, 0.0291, 0.8053], ["Dy", 0.856, 0.9604, 0.6809], ["O", 0.6676, 0.8496, 0.6464], ["Hf", 0.6602, 0.1567, 0.668], ["Hf", 0.465, 0.3165, 0.7489], ["O", 0.8464, 0.1894, 0.6458], ["O", 0.8957, 0.4653, 0.7901], ["Dy", 0.482, 0.8408, 0.9282], ["O", 0.4637, 0.8565, 0.8685], ["O", 0.5153, 0.1329, 0.6983], ["Dy", 0.3088, 0.4637, 0.9318], ["Hf", 0.2396, 0.6434, 0.7331], ["O", 0.8473, 0.8741, 0.9103], ["Dy", 0.4732, 0.318, 0.8591], ["Dy", 0.1179, 0.199, 0.8663], ["Dy", 0.6649, 0.5197, 0.6799], ["O", 0.1757, 0.7592, 0.7006], ["O", 0.0419, 0.1965, 0.6995], ["O", 0.1992, 0.514, 0.8342], ["O", 0.4345, 0.0818, 0.8444], ["O", 0.5978, 0.2518, 0.8882], ["O", 0.9498, 0.0086, 0.8428], ["O", 0.2709, 0.5921, 0.7738], ["Hf", 0.659, 0.5908, 0.8142], ["O", 0.6701, 0.8447, 0.9612], ["O", 0.8323, 0.1671, 0.9641], ["Dy", 0.0602, 0.8759, 0.734], ["O", 0.4994, 0.0035, 0.6445], ["O", 0.5103, 0.661, 0.91], ["O", 0.2228, 0.0654, 0.7079], ["Dy", 0.4675, 0.6928, 0.6775], ["O", 0.1552, 0.8313, 0.6426], ["Dy", 0.5702, 0.0427, 0.7368], ["Hf", 0.8821, 0.5003, 0.7454], ["O", 0.3284, 0.1607, 0.6462], ["O", 0.7392, 0.1369, 0.836], ["O", 0.0005, 0.0105, 0.6448], ["Hf", 0.8631, 0.0572, 0.9322], ["O", 0.3398, 0.1586, 0.9607], ["O", 0.6001, 0.3752, 0.8176], ["O", 0.0087, 0.5189, 0.6447], ["O", 0.8558, 0.674, 0.9635], ["O", 0.5312, 0.5072, 0.7703], ["Dy", 0.7014, 0.2609, 0.7992], ["O", 0.9303, 0.9914, 0.7471], ["O", 0.0172, 0.4077, 0.7334], ["O", 0.1685, 0.3421, 0.6461], ["O", 0.5102, 0.998, 0.9646], ["O", 0.1701, 0.8354, 0.9637], ["O", 0.4464, 0.8049, 0.7245], ["Dy", 0.1583, 0.9948, 0.9317], ["O", 0.2511, 0.2839, 0.7531], ["O", 0.4954, 0.5068, 0.9619], ["O", 0.6725, 0.3348, 0.7499], ["Dy", 0.3825, 0.6141, 0.8672], ["O", 0.316, 0.6678, 0.9617], ["Hf", 0.0045, 0.6833, 0.6716], ["Dy", 0.2644, 0.2634, 0.6823], ["O", 0.4753, 0.5404, 0.8324], ["O", 0.0307, 0.2384, 0.7902], ["Dy", 0.0353, 0.3831, 0.6804], ["Dy", 0.6945, 0.6776, 0.9365], ["Hf", 0.0406, 0.2159, 0.7461], ["O", 0.9511, 0.8151, 0.6929], ["O", 0.2775, 0.2341, 0.8274], ["Dy", 0.2572, 0.8657, 0.8739], ["O", 0.7725, 0.6402, 0.8502], ["O", 0.369, 0.9727, 0.9137], ["O", 0.3318, 0.6874, 0.6433], ["O", 0.6607, 0.7139, 0.7], ["Dy", 0.5477, 0.1796, 0.9359], ["Dy", 0.6823, 0.7329, 0.7485], ["Dy", 0.3099, 0.9801, 0.6765], ["O", 0.8682, 0.5028, 0.6972], ["Dy", 0.2836, 0.0489, 0.8104], ["O", 0.2413, 0.6376, 0.9057], ["Dy", 0.1155, 0.6195, 0.8043], ["Hf", 0.603, 0.0782, 0.8696], ["O", 0.155, 0.8223, 0.8271], ["O", 0.8318, 0.6559, 0.6443], ["O", 0.17, 0.0305, 0.8814], ["O", 0.9958, 0.0083, 0.9622], ["O", 0.2603, 0.5238, 0.6998], ["O", 0.0256, 0.1933, 0.9086]]}, "structure_after_r2scan": {"lattice_angstrom": [[9.228, 5.328, 0.0], [-9.228, 5.328, 0.0], [0.0, 0.0, 45.027]], "sites_fractional": [["Si", 0.0032, 0.5035, 0.6082], ["Si", 0.1649, 0.8333, 0.6066], ["Si", 0.0005, 0.0018, 0.609], ["Si", 0.1671, 0.3346, 0.6094], ["Si", 0.3321, 0.6688, 0.6084], ["Si", 0.3309, 0.1672, 0.6102], ["Si", 0.4981, 0.5022, 0.6107], ["Si", 0.6674, 0.8374, 0.6098], ["Si", 0.4955, 0.9963, 0.6075], ["Si", 0.6664, 0.3332, 0.6098], ["Si", 0.8345, 0.6674, 0.6088], ["Si", 0.838, 0.1709, 0.609], ["C", 0.1666, 0.6681, 0.5936], ["C", 0.3324, 0.0021, 0.5948], ["C", 0.1675, 0.1684, 0.5952], ["C", 0.3334, 0.501, 0.5953], ["C", 0.5005, 0.8342, 0.5944], ["C", 0.4997, 0.3348, 0.5967], ["C", 0.6665, 0.6681, 0.5963], ["C", 0.8337, 0.0028, 0.5952], ["C", 0.6662, 0.1662, 0.5959], ["C", 0.8327, 0.4992, 0.5953], ["C", 0.9984, 0.8339, 0.5943], ["C", 0.0017, 0.336, 0.595], ["Si", 0.1665, 0.6665, 0.5523], ["Si", 0.333, 0.0006, 0.5526], ["Si", 0.1671, 0.1671, 0.5531], ["Si", 0.3335, 0.4999, 0.5532], ["Si", 0.5003, 0.8334, 0.5527], ["Si", 0.4997, 0.3337, 0.5536], ["Si", 0.6664, 0.6668, 0.5534], ["Si", 0.8332, 0.0005, 0.5531], ["Si", 0.6668, 0.1665, 0.553], ["Si", 0.833, 0.4996, 0.553], ["Si", 0.9992, 0.8332, 0.5526], ["Si", 0.0005, 0.3336, 0.5528], ["C", 0.1667, 0.5, 0.5388], ["C", 0.3333, 0.8333, 0.5388], ["C", 0.1667, 1.0, 0.5388], ["C", 0.3333, 0.3333, 0.5388], ["C", 0.5, 0.6667, 0.5388], ["C", 0.5, 0.1667, 0.5388], ["C", 0.6667, 0.5, 0.5388], ["C", 0.8333, 0.8333, 0.5388], ["C", 0.6667, 1.0, 0.5388], ["C", 0.8333, 0.3333, 0.5388], ["C", 0.0, 0.6667, 0.5388], ["C", 0.0, 0.1667, 0.5388], ["Si", 0.1667, 0.5, 0.4968], ["Si", 0.3333, 0.8333, 0.4968], ["Si", 0.1667, 1.0, 0.4968], ["Si", 0.3333, 0.3333, 0.4968], ["Si", 0.5, 0.6667, 0.4968], ["Si", 0.5, 0.1667, 0.4968], ["Si", 0.6667, 0.5, 0.4968], ["Si", 0.8333, 0.8333, 0.4968], ["Si", 0.6667, 1.0, 0.4968], ["Si", 0.8333, 0.3333, 0.4968], ["Si", 0.0, 0.6667, 0.4968], ["Si", 0.0, 0.1667, 0.4968], ["C", 0.1667, 0.6667, 0.4828], ["C", 0.3333, 0.0, 0.4828], ["C", 0.1667, 0.1667, 0.4828], ["C", 0.3333, 0.5, 0.4828], ["C", 0.5, 0.8333, 0.4828], ["C", 0.5, 0.3333, 0.4828], ["C", 0.6667, 0.6667, 0.4828], ["C", 0.8333, 0.0, 0.4828], ["C", 0.6667, 0.1667, 0.4828], ["C", 0.8333, 0.5, 0.4828], ["C", 0.0, 0.8333, 0.4828], ["C", 0.0, 0.3333, 0.4828], ["Si", 0.1667, 0.6667, 0.4408], ["Si", 0.3333, 0.0, 0.4408], ["Si", 0.1667, 0.1667, 0.4408], ["Si", 0.3333, 0.5, 0.4408], ["Si", 0.5, 0.8333, 0.4408], ["Si", 0.5, 0.3333, 0.4408], ["Si", 0.6667, 0.6667, 0.4408], ["Si", 0.8333, 0.0, 0.4408], ["Si", 0.6667, 0.1667, 0.4408], ["Si", 0.8333, 0.5, 0.4408], ["Si", 0.0, 0.8333, 0.4408], ["Si", 0.0, 0.3333, 0.4408], ["C", 1.0, 0.5, 0.427], ["C", 0.1667, 0.8333, 0.427], ["C", 0.0, 0.0, 0.427], ["C", 0.1667, 0.3333, 0.427], ["C", 0.3333, 0.6667, 0.427], ["C", 0.3333, 0.1667, 0.427], ["C", 0.5, 0.5, 0.427], ["C", 0.6667, 0.8333, 0.427], ["C", 0.5, 1.0, 0.427], ["C", 0.6667, 0.3333, 0.427], ["C", 0.8333, 0.6667, 0.427], ["C", 0.8333, 0.1667, 0.427], ["Si", 1.0, 0.5, 0.3849], ["Si", 0.1667, 0.8333, 0.3849], ["Si", 0.0, 0.0, 0.3849], ["Si", 0.1667, 0.3333, 0.3849], ["Si", 0.3333, 0.6667, 0.3849], ["Si", 0.3333, 0.1667, 0.3849], ["Si", 0.5, 0.5, 0.3849], ["Si", 0.6667, 0.8333, 0.3849], ["Si", 0.5, 1.0, 0.3849], ["Si", 0.6667, 0.3333, 0.3849], ["Si", 0.8333, 0.6667, 0.3849], ["Si", 0.8333, 0.1667, 0.3849], ["C", 0.1667, 0.6667, 0.3709], ["C", 0.3333, 0.0, 0.3709], ["C", 0.1667, 0.1667, 0.3709], ["C", 0.3333, 0.5, 0.3709], ["C", 0.5, 0.8333, 0.3709], ["C", 0.5, 0.3333, 0.3709], ["C", 0.6667, 0.6667, 0.3709], ["C", 0.8333, 0.0, 0.3709], ["C", 0.6667, 0.1667, 0.3709], ["C", 0.8333, 0.5, 0.3709], ["C", 0.0, 0.8333, 0.3709], ["C", 0.0, 0.3333, 0.3709], ["H", 0.1667, 0.6667, 0.3472], ["H", 0.3333, 0.0, 0.3472], ["H", 0.1667, 0.1667, 0.3472], ["H", 0.3333, 0.5, 0.3472], ["H", 0.5, 0.8333, 0.3472], ["H", 0.5, 0.3333, 0.3472], ["H", 0.6667, 0.6667, 0.3472], ["H", 0.8333, 0.0, 0.3472], ["H", 0.6667, 0.1667, 0.3472], ["H", 0.8333, 0.5, 0.3472], ["H", 0.0, 0.8333, 0.3472], ["H", 0.0, 0.3333, 0.3472], ["Si", 0.9968, 0.4952, 0.0001], ["Si", 0.167, 0.8328, 0.0011], ["Si", 0.999, 0.9995, 0.9994], ["Si", 0.164, 0.3296, 0.9998], ["Si", 0.3292, 0.6639, 0.9995], ["Si", 0.3347, 0.1643, 0.9978], ["Si", 0.4964, 0.4971, 0.9992], ["Si", 0.6669, 0.8331, 0.9991], ["Si", 0.5023, 0.997, 0.0005], ["Si", 0.6675, 0.3359, 0.9996], ["Si", 0.8391, 0.6654, 0.9998], ["Si", 0.8322, 0.1659, 0.9997], ["C", 0.1647, 0.6646, 0.0138], ["C", 0.335, 0.9992, 0.0134], ["C", 0.1678, 0.164, 0.013], ["C", 0.3315, 0.4991, 0.0134], ["C", 0.4989, 0.8288, 0.0134], ["C", 0.4978, 0.3318, 0.013], ["C", 0.6674, 0.6653, 0.0123], ["C", 0.8323, 0.9985, 0.0135], ["C", 0.6665, 0.1669, 0.0137], ["C", 0.834, 0.4986, 0.0144], ["C", 0.0016, 0.8348, 0.014], ["C", 0.9986, 0.331, 0.0139], ["Si", 0.1662, 0.666, 0.0559], ["Si", 0.3337, 0.0004, 0.0556], ["Si", 0.1672, 0.166, 0.0553], ["Si", 0.3331, 0.5, 0.0556], ["Si", 0.4998, 0.8321, 0.0557], ["Si", 0.499, 0.3327, 0.0553], ["Si", 0.6667, 0.6664, 0.0552], ["Si", 0.8331, 0.9995, 0.0556], ["Si", 0.6668, 0.167, 0.0556], ["Si", 0.8334, 0.4995, 0.0559], ["Si", 0.0003, 0.8339, 0.0558], ["Si", 0.9994, 0.3329, 0.0557], ["C", 0.1667, 0.5, 0.0698], ["C", 0.3333, 0.8333, 0.0698], ["C", 0.1667, 1.0, 0.0698], ["C", 0.3333, 0.3333, 0.0698], ["C", 0.5, 0.6667, 0.0698], ["C", 0.5, 0.1667, 0.0698], ["C", 0.6667, 0.5, 0.0698], ["C", 0.8333, 0.8333, 0.0698], ["C", 0.6667, 1.0, 0.0698], ["C", 0.8333, 0.3333, 0.0698], ["C", 0.0, 0.6667, 0.0698], ["C", 0.0, 0.1667, 0.0698], ["Si", 0.1667, 0.5, 0.1118], ["Si", 0.3333, 0.8333, 0.1118], ["Si", 0.1667, 1.0, 0.1118], ["Si", 0.3333, 0.3333, 0.1118], ["Si", 0.5, 0.6667, 0.1118], ["Si", 0.5, 0.1667, 0.1118], ["Si", 0.6667, 0.5, 0.1118], ["Si", 0.8333, 0.8333, 0.1118], ["Si", 0.6667, 1.0, 0.1118], ["Si", 0.8333, 0.3333, 0.1118], ["Si", 0.0, 0.6667, 0.1118], ["Si", 0.0, 0.1667, 0.1118], ["C", 0.1667, 0.6667, 0.1258], ["C", 0.3333, 0.0, 0.1258], ["C", 0.1667, 0.1667, 0.1258], ["C", 0.3333, 0.5, 0.1258], ["C", 0.5, 0.8333, 0.1258], ["C", 0.5, 0.3333, 0.1258], ["C", 0.6667, 0.6667, 0.1258], ["C", 0.8333, 0.0, 0.1258], ["C", 0.6667, 0.1667, 0.1258], ["C", 0.8333, 0.5, 0.1258], ["C", 0.0, 0.8333, 0.1258], ["C", 0.0, 0.3333, 0.1258], ["Si", 0.1667, 0.6667, 0.1678], ["Si", 0.3333, 0.0, 0.1678], ["Si", 0.1667, 0.1667, 0.1678], ["Si", 0.3333, 0.5, 0.1678], ["Si", 0.5, 0.8333, 0.1678], ["Si", 0.5, 0.3333, 0.1678], ["Si", 0.6667, 0.6667, 0.1678], ["Si", 0.8333, 0.0, 0.1678], ["Si", 0.6667, 0.1667, 0.1678], ["Si", 0.8333, 0.5, 0.1678], ["Si", 0.0, 0.8333, 0.1678], ["Si", 0.0, 0.3333, 0.1678], ["C", 1.0, 0.5, 0.1816], ["C", 0.1667, 0.8333, 0.1816], ["C", 0.0, 0.0, 0.1816], ["C", 0.1667, 0.3333, 0.1816], ["C", 0.3333, 0.6667, 0.1816], ["C", 0.3333, 0.1667, 0.1816], ["C", 0.5, 0.5, 0.1816], ["C", 0.6667, 0.8333, 0.1816], ["C", 0.5, 1.0, 0.1816], ["C", 0.6667, 0.3333, 0.1816], ["C", 0.8333, 0.6667, 0.1816], ["C", 0.8333, 0.1667, 0.1816], ["Si", 1.0, 0.5, 0.2237], ["Si", 0.1667, 0.8333, 0.2237], ["Si", 0.0, 0.0, 0.2237], ["Si", 0.1667, 0.3333, 0.2237], ["Si", 0.3333, 0.6667, 0.2237], ["Si", 0.3333, 0.1667, 0.2237], ["Si", 0.5, 0.5, 0.2237], ["Si", 0.6667, 0.8333, 0.2237], ["Si", 0.5, 1.0, 0.2237], ["Si", 0.6667, 0.3333, 0.2237], ["Si", 0.8333, 0.6667, 0.2237], ["Si", 0.8333, 0.1667, 0.2237], ["C", 0.1667, 0.6667, 0.2377], ["C", 0.3333, 0.0, 0.2377], ["C", 0.1667, 0.1667, 0.2377], ["C", 0.3333, 0.5, 0.2377], ["C", 0.5, 0.8333, 0.2377], ["C", 0.5, 0.3333, 0.2377], ["C", 0.6667, 0.6667, 0.2377], ["C", 0.8333, 0.0, 0.2377], ["C", 0.6667, 0.1667, 0.2377], ["C", 0.8333, 0.5, 0.2377], ["C", 0.0, 0.8333, 0.2377], ["C", 0.0, 0.3333, 0.2377], ["H", 0.1667, 0.6667, 0.2614], ["H", 0.3333, 0.0, 0.2614], ["H", 0.1667, 0.1667, 0.2614], ["H", 0.3333, 0.5, 0.2614], ["H", 0.5, 0.8333, 0.2614], ["H", 0.5, 0.3333, 0.2614], ["H", 0.6667, 0.6667, 0.2614], ["H", 0.8333, 0.0, 0.2614], ["H", 0.6667, 0.1667, 0.2614], ["H", 0.8333, 0.5, 0.2614], ["H", 0.0, 0.8333, 0.2614], ["H", 0.0, 0.3333, 0.2614], ["O", 0.8266, 0.6411, 0.7459], ["O", 0.7187, 0.0666, 0.7699], ["O", 0.4967, 0.5043, 0.6481], ["Dy", 0.9305, 0.8221, 0.871], ["Hf", 0.1227, 0.6578, 0.9377], ["O", 0.0948, 0.6725, 0.7557], ["O", 0.6657, 0.3239, 0.6472], ["O", 0.3265, 0.3649, 0.8855], ["O", 0.0006, 0.4982, 0.9633], ["O", 0.4172, 0.0777, 0.7691], ["O", 0.6801, 0.0331, 0.9092], ["O", 0.6665, 0.342, 0.9638], ["O", 0.0554, 0.7473, 0.9057], ["Dy", 0.2878, 0.3922, 0.799], ["O", 0.7127, 0.0374, 0.6982], ["O", 0.1625, 0.326, 0.9643], ["O", 0.4861, 0.3959, 0.7086], ["O", 0.6979, 0.7481, 0.7897], ["Dy", 0.835, 0.9939, 0.8009], ["Dy", 0.8543, 0.9391, 0.6804], ["O", 0.6657, 0.8444, 0.6463], ["Hf", 0.6523, 0.1377, 0.6683], ["Hf", 0.4405, 0.256, 0.7429], ["O", 0.8429, 0.1855, 0.6463], ["O", 0.8906, 0.4425, 0.7889], ["Dy", 0.4803, 0.8279, 0.9277], ["O", 0.4628, 0.8378, 0.8701], ["O", 0.5181, 0.123, 0.7007], ["Dy", 0.3053, 0.4513, 0.9313], ["Hf", 0.2312, 0.6122, 0.7323], ["O", 0.8388, 0.858, 0.9103], ["Dy", 0.4644, 0.2899, 0.8587], ["Dy", 0.1126, 0.181, 0.8645], ["Dy", 0.669, 0.5047, 0.6782], ["O", 0.1941, 0.7495, 0.7003], ["O", 0.038, 0.1783, 0.7003], ["O", 0.2043, 0.4896, 0.834], ["O", 0.426, 0.0541, 0.8455], ["O", 0.5944, 0.2293, 0.8876], ["O", 0.9442, 0.9881, 0.8412], ["O", 0.2685, 0.5644, 0.7727], ["Hf", 0.6594, 0.5595, 0.8122], ["O", 0.6692, 0.8364, 0.9613], ["O", 0.8312, 0.1585, 0.9635], ["Dy", 0.0413, 0.8449, 0.739], ["O", 0.4871, 0.9954, 0.6451], ["O", 0.5073, 0.645, 0.9099], ["O", 0.2673, 0.1014, 0.7141], ["Dy", 0.4741, 0.6839, 0.6769], ["O", 0.1603, 0.83, 0.643], ["Dy", 0.5641, 0.0016, 0.7364], ["Hf", 0.8727, 0.4781, 0.7448], ["O", 0.326, 0.1621, 0.6473], ["O", 0.7281, 0.1041, 0.8335], ["O", 0.9989, 0.0021, 0.6446], ["Hf", 0.8613, 0.0435, 0.9324], ["O", 0.3386, 0.1511, 0.9604], ["O", 0.6082, 0.349, 0.8204], ["O", 0.0122, 0.5142, 0.6449], ["O", 0.8544, 0.6686, 0.9642], ["O", 0.5136, 0.4484, 0.7718], ["Dy", 0.6988, 0.2344, 0.7971], ["O", 0.9613, 0.9874, 0.7557], ["O", 0.0201, 0.3999, 0.7317], ["O", 0.1634, 0.3343, 0.6458], ["O", 0.51, 0.9881, 0.9644], ["O", 0.1667, 0.8294, 0.9639], ["O", 0.4543, 0.7586, 0.7268], ["Dy", 0.158, 0.9869, 0.9313], ["O", 0.2522, 0.2692, 0.7543], ["O", 0.4898, 0.501, 0.9624], ["O", 0.6678, 0.3098, 0.7483], ["Dy", 0.3862, 0.5945, 0.8668], ["O", 0.3152, 0.6629, 0.9618], ["Hf", 0.0181, 0.6797, 0.672], ["Dy", 0.2722, 0.2819, 0.6826], ["O", 0.4824, 0.5135, 0.8335], ["O", 0.0294, 0.2307, 0.7904], ["Dy", 0.0258, 0.3643, 0.6795], ["Dy", 0.6902, 0.6653, 0.9376], ["Hf", 0.0464, 0.2015, 0.7475], ["O", 0.9941, 0.8352, 0.6938], ["O", 0.274, 0.2056, 0.8267], ["Dy", 0.2528, 0.843, 0.8742], ["O", 0.7931, 0.6378, 0.8449], ["O", 0.3588, 0.9526, 0.9148], ["O", 0.3336, 0.6778, 0.6438], ["O", 0.6779, 0.705, 0.6978], ["Dy", 0.5492, 0.1659, 0.9356], ["Dy", 0.6188, 0.651, 0.7459], ["Dy", 0.3013, 0.9852, 0.6782], ["O", 0.8749, 0.4986, 0.6966], ["Dy", 0.2834, 0.0191, 0.8102], ["O", 0.239, 0.6233, 0.9056], ["Dy", 0.1133, 0.5876, 0.8039], ["Hf", 0.602, 0.0579, 0.8684], ["O", 0.1633, 0.7944, 0.8261], ["O", 0.8419, 0.6592, 0.6456], ["O", 0.166, 0.0134, 0.8801], ["O", 0.9946, 0.9991, 0.9624], ["O", 0.2603, 0.4952, 0.6983], ["O", 0.0279, 0.1702, 0.9084]]}, "definitions": "The barrier for holes is the channel's valence edge less the insulator's, and that for electrons is the insulator's conduction edge less the channel's. By our own rule, the glass's valence edge passes over one filled level for every 20 anions, which in oxides usually puts it 0.2 to 0.7 eV under the highest, and with nitrogen can put it further. Its conduction edge passes over up to as many empty levels that are spread over fewer than ten atoms.", "run_times": ["r²SCAN and HSE06 on the channel's crystal in our DFT code (8 atoms): 8 s on 16 vCPUs (Intel Xeon).", "melt, quench and vibrations of the glass with PET-MAD, 6 runs (98 atoms): 1,525 to 2,389 s each on 4 vCPUs (AMD EPYC).", "r²SCAN relaxation of the glass in our DFT code, 6 runs (98 atoms): 122 to 829 s each on 16 vCPUs (AMD EPYC).", "levels of the glass in our DFT code, once with HSE06 and twice with dielectric-dependent PBE0, 6 runs (98 atoms): 315 to 816 s each on 16 vCPUs (AMD EPYC, Intel Xeon).", "melt and quench of the insulator on the channel with PET-MAD, 10 runs (270 atoms): 960 to 3,672 s each on 16 vCPUs (AMD EPYC).", "r²SCAN relaxation of the stack in our DFT code, 10 runs (366 atoms): 210 to 663 s each on 16 vCPUs (AMD EPYC, Intel Xeon)."]}